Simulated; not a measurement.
{"formula": "Bi2MnTeO8", "space_group": "C2/m", "property": "orbital make-up of the electronic states", "method": {"name": "r²SCAN+U (U = 1.7 eV on Mn), with Löwdin's projections of the states", "program": "our DFT code", "known_error": "In our tests on eleven compounds of Cr to Ni, VASP's U, which acts on other orbitals than our DFT code's, gave the d states 1 to 9 points more of the valence edge, in one made the lowest empty state another band's, and moved the d states' centre up by up to 0.4 eV and the anion's p down by up to 0.6 in the five where those were compared, while another choice of orbitals often changes a share by 10 to 60% of itself."}, "notes": ["Our DFT code projects the states on free atoms' orbitals, made orthogonal by Löwdin's method, and our own script averages over energy, so counts and shares are approximate.", "A shell's centre is the mean energy of the middle 80% of its filled states, over all its element's atoms, and its marks are the means around their 10% and 90% points. Its count includes its share of the bonds, so a formally empty shell has one too.", "What a shell has below the lowest energy that is counted, as in the 2s bands of N, O and F, is left out, so its count can be short.", "Energies are from the Fermi level, and states are counted down to −12 eV, or −17 for Bi 6s and Te 5s. A shell may have gaps between its marks, so its centre is a mean and needn't be a level. Weight in a distant band can pull a mark far out, and the centre too.", "The U lowers the filled states of the shell that it acts on and raises the empty ones, so these figures depend on its size.", "Densities of states are of both spins, and are converged to about 5%, except beside narrow peaks and in dips. Those at the Fermi level are averaged over about 0.1 eV, so beside a steep edge they take in its tail.", "The rest of the states lies in shells that aren't named, such as most elements' outer s, or in no orbital, as between the atoms. Most metals' empty p shells aren't projected on, so their neighbours' counts and shares take in part of that weight.", "These states are calculated without spin–orbit coupling, which would split Bi 6p and Te 5p.", "The remaining notes are on the crystal's structure and ground state.", "r²SCAN+U can choose the wrong magnetic order, or give one to a crystal that really has none.", "With a U, an order of the d orbitals can distort a crystal far more than it really does."], "caution": "The crystal's structure or ground state is in some doubt; see the notes after the results.", "values": {"filled_shells": {"Bi 6s": {"electrons_per_atom": 1.6, "centre_eV": -8.46, "lower_mark_eV": -11.1, "upper_mark_eV": -0.7}, "Bi 6p": {"electrons_per_atom": 1.2, "centre_eV": -4.95, "lower_mark_eV": -7.2, "upper_mark_eV": -2.6}, "Mn 3d": {"electrons_per_atom": 4.9, "centre_eV": -4.07, "lower_mark_eV": -5.8, "upper_mark_eV": -1.7}, "Te 5s": {"electrons_per_atom": 0.7, "centre_eV": -10.57, "lower_mark_eV": -11.9, "upper_mark_eV": -7.5}, "Te 5p": {"electrons_per_atom": 1.3, "centre_eV": -6.32, "lower_mark_eV": -7.8, "upper_mark_eV": -3.9}, "O 2p": {"electrons_per_atom": 5.0, "centre_eV": -3.44, "lower_mark_eV": -6.9, "upper_mark_eV": -1.5}}, "states_at_the_fermi_level_per_eV_per_atom": 0.13, "mean_states_per_eV_per_atom_in_ranges_from_the_fermi_level": {"−1.5 to 0 eV": 0.27, "−0.3 to 0 eV": 0.16, "0 to 0.3 eV": 0.12, "0 to 1.5 eV": 0.1}, "shares_at_the_fermi_level_percent": {"O 2p": 68, "Bi 6s": 22, "Mn 3d": 3, "Bi 6p": 2, "Te 5p": 1, "the rest": 4}, "states_at_the_fermi_level_per_eV_per_atom_of_its_element": {"Bi 6s": 0.17, "Bi 6p": 0.014, "Mn 3d": 0.053, "Te 5s": 0.002, "Te 5p": 0.013, "O 2p": 0.13}}, "structure": {"cell": {"a": 7.145, "b": 6.792, "c": 6.772, "beta": 95.6}, "sites": [["Bi", "4i", 0.4869, 0, 0.2445], ["Mn", "2a", 0, 0, 0], ["Te", "2c", 0, 0, 0.5], ["O", "4g", 0, 0.2771, 0], ["O", "4h", 0, 0.2845, 0.5], ["O", "4i", 0.1508, 0, 0.2702], ["O", "4i", 0.202, 0, 0.7088]], "relaxed_in": "r²SCAN+U (U = 1.7 eV on Mn)", "starting_structure": "a calculated one from the Alexandria database"}, "ground_state": {"method": "r²SCAN+U", "program": "our DFT code", "energy_above_hull_meV_per_atom": 151, "magnetic_order": "antiferromagnetic"}, "notes_on_the_results": {"notes": ["Within 1.5 eV of the Fermi level the density of states, per eV and atom and averaged over about 0.1 eV, is highest (0.80) at the lower end of that range. Unaveraged, it is under 0.002, as in a gap or a very light band, from about +0.68 to +0.93 eV.", "The remaining notes are on the crystal's structure and ground state.", "The electrons with a U may settle in several states, and this is the lowest that a search found in this cell.", "The crystal comes out as a metal with its U, which suits insulators: a U favours moments, and an order of charges or orbitals that would open a gap can be missed.", "r²SCAN+U can leave a compound of trivalent Mn without a gap, and in another magnetic order, where the real one is an insulating antiferromagnet.", "The search for its ground state included starts in which octahedra of Mn had been given a Jahn–Teller distortion, and the lowest state came from those. Other distortions weren't searched for, so the crystal may be unstable against one.", "Its competing phases had fewer starts in their searches, so one with Mn may have a lower state too, which would raise the energy above the hull."]}, "run_times": {"this_property": ["Our DFT code, r²SCAN+U single point with density of states (24 atoms, 147 k-points, 980-point k-mesh for the density of states, spin-polarised): 3.1 min on 16 vCPUs (Intel Xeon)."]}}